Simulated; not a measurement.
{"formula": "Ba3AlO", "space_group": "Pm-3m", "property": "relaxed structure and formation energy", "method": {"name": "r²SCAN+rVV10", "program": "dft", "known_error": "On compounds with a large volume per atom in our tests, it missed measured formation enthalpies by 0.06 eV per atom and volumes by 1.7% on average. Its competing phases and elements may have used one too. Put on one zero, their energies agreed within 0.13 meV per atom in nine of ten, but about one magnetic run in fifty ended in another state."}, "notes": ["A learned potential took the relaxation's first steps, and DFT finished it. No distortion of lower symmetry was looked for, except any that an order of spins or orbitals brings, so the crystal may be unstable against one.", "The hull is built from a list of measured and predicted phases of these elements, in the same method. Most of those were relaxed by a learned potential and then loosely by DFT, which in a few left the potential's cell as it was.", "The states at the Fermi level are averaged over about 0.1 eV.", "The formation energy is relative to bcc Ba, fcc Al and O₂ molecules.", "Our list of phases has no other structure of this formula, so none was compared."], "caution": "Some of these results are doubtful; see the notes after them.", "structure": {"cell": {"a": 5.442}, "sites": [["Ba", "3c", 0, 0.5, 0.5], ["Al", "1a", 0, 0, 0], ["O", "1b", 0.5, 0.5, 0.5]], "relaxed_in": "r²SCAN+rVV10", "before_relaxation": {"source": "a calculated one from the Alexandria database", "space_group": "Pm-3m", "cell": {"a": 5.521}, "sites": [["Ba", "3c", 0, 0.5, 0.5], ["Al", "1a", 0, 0, 0], ["O", "1b", 0.5, 0.5, 0.5]]}}, "values": {"formation_energy_eV_per_atom": -1.243, "energy_above_hull_meV_per_atom": 17, "cohesive_energy_eV_per_atom": 3.9, "band_gap_eV": 0.0, "states_at_fermi_level_per_eV_per_atom": 0.69, "unenhanced_sommerfeld_coefficient_mJ_per_K2_per_mol_of_atoms": 1.64, "density_g_per_cm3": 4.69, "volume_Å3_per_atom": 32.23, "magnetic_order": "ferromagnetic", "kind_of_order_is_decided_in_this_method": true, "net_moment_μB_per_formula_unit": 0.75, "dimensions_of_bonding": 3, "is_polar": false, "nearest_neighbours_Å": {"Ba–O": 2.72, "Ba–Al": 3.85}, "neighbours": {"Ba": "2 O at 2.72 Å (180° apart), 8 Ba at 3.85 Å and 4 Al at 3.85 Å", "Al": "12 Ba at 3.85 Å [cuboctahedron]", "O": "6 Ba at 2.72 Å [OBa₆ octahedron]"}, "lowest_mixture_of_other_formulas": [{"formula": "Ba3AlO4", "space_group": "Pnma", "share_of_atoms": 0.4, "formation_energy_eV_per_atom": -2.946, "structure_is_from": "the Materials Project"}, {"formula": "Ba", "share_of_atoms": 0.33}, {"formula": "Ba4Al5", "space_group": "P6_3/mmc", "share_of_atoms": 0.27, "formation_energy_eV_per_atom": -0.304, "structure_is_from": "the Materials Project"}], "energy_above_that_mixture_meV_per_atom": 17}, "notes_on_the_results": {"notes": ["By learned potentials' estimate, a mixture with Ba₁₇Al₃O₇ (space group P4_2/ncm), which is not calculated here, lies about 5 meV per atom below the lowest calculated mixture of competing phases. That is too little for an estimate to count, so the energy above the hull may be too low. The estimate rests on a structure that a learned potential relaxed, and DFT didn't.", "The relaxed crystal is itself among the listed phases, one from Alexandria.", "DFT often gives a metal weak moments that the real one lacks, so this one's may not be real."]}, "run_times": {"relaxation_and_ground_state": ["The learned potential PET-MAD, first guess at the structure, which DFT may not use (5 atoms): 12 s on 4 vCPUs (AMD EPYC).", "r²SCAN+rVV10 single point, 8 runs: from 5 s (5 atoms, 7×7×7 k-mesh, light settings) to 10 s (5 atoms, 250 k-points, spin-polarised, light settings) on 4 vCPUs (AMD EPYC), summing to 59 s.", "r²SCAN+rVV10 single point, 2 runs (10 atoms, spin-polarised, light settings): 8 s (216 k-points) and 8 s (250 k-points) on 16 vCPUs (AMD EPYC).", "r²SCAN+rVV10 relaxation (5 atoms, 256 k-points, spin-polarised, 4 steps): 11 s on 4 vCPUs (AMD EPYC).", "r²SCAN+rVV10 relaxation, 2 runs (5 atoms, 9×9×9 k-mesh, 4 steps): 5 s and 9 s (spin-polarised) on 16 vCPUs (AMD EPYC).", "r²SCAN+rVV10 single point with band energies (5 atoms, 9×9×9 k-mesh, bands at 68 k-points, spin-polarised): 7 s on 16 vCPUs (AMD EPYC).", "Together these used 15 vCPU-minutes."]}}